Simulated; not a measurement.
{"film": "amorphous InGaZnO₄ of low density (5.24 g/cm³)", "defect": "an oxygen vacancy", "method": "Plane-wave PAW DFT in VASP 6.6.1, with the potentials In_d, Ga_d_GW, Zn, O and H, at 450 eV, in a periodic amorphous cell of about 72 metal atoms, made self-consistent at the one k-point (¼, ¼, ¼). Each run begins with a rough one in PBEsol, which in a charged cell gives a BRMIX warning, as it starts from neutral atoms. Every run is a single point at a structure that r²SCAN relaxed in our DFT code, in a cell that a learned potential had quenched. A defect's structure is a minimum from a search about one site. It needn't be the lowest there, nor its charge the stable one. The cell has one defect for about 100 O, and a uniform background cancels any charge. Its O are matched to the perfect film's by the least movement, which also names any vacant site, and a distance from the defect is from the nearest of that site and its H. The O K edge is the absorption of X-rays by one O's 1s electron, in the dipole approximation, as the mean of three polarisations. The cell is made self-consistent, without spin, with a whole 1s electron or half of one taken from that O and from the cell, in the meta-GGA r²SCAN or LAK. With that density held, the empty levels are found at four special k-points. A line's energy is its level, plus the cost in total energy of the whole hole in the same functional, plus one constant for each method, which puts crystalline ZnO's highest peak at 537.6 eV, the median of seven published spectra, which span 1.1 eV. Lines are Gaussians, 1 eV wide at half height, and there are no vibrations or excitations of a second electron. Everything is for 528 to 548 eV. The edge is where the cross-section first reaches 0.25 Mb, the mean energy is weighted by it, and a peak is a maximum that stands out by 3% of the highest. An initial-state shift is the depth of r²SCAN's 1s level with no hole, less the mean in the perfect cell. For that, the levels of the half of the atoms that lie furthest from the defect are aligned with the perfect cell's. The O is the hydroxyl's, or at a vacancy the one within 4 Å whose level the vacancy changes most, up or down. It's compared with the O at the same site of the perfect film. A film's spectrum would be the mean over all its O. The initial-state shifts aren't corrected for the charged defect's periodic images or background. In, Ga and Zn count as bonded to O within 2.65, 2.35 and 2.5 Å, and to H within 2.45, 2.2 and 2.25, and H to O within 1.3.", "film's_making": "The film is modelled by 8 cubic, periodic and stoichiometric cells of 168 atoms, with no surface and no hydrogen of their own. A learned potential cooled each from a melt, at 10 K/ps from 1,900 to 700 K, in a swollen box that it then released, which left it less dense, with wider voids. r²SCAN relaxed the cells to zero pressure, though a cube keeps a shear stress of about 1 GPa, and aged them: it put a vacancy (neutral, and +2) or a proton at each O, or a hydride beside each metal atom, relaxed, undid that and relaxed again, and kept any form that was over 0.04 eV lower with no O–O or metal–metal bond. A wider search can still find lower ones. A sputtered or ALD film isn't made so, and its structure may differ.", "known_errors": "At three sites in r²SCAN with a whole hole, a 3×3×3 mesh in place of the four k-points changed the cross-section by 1% on average, and moved the edge and peaks by at most 0.1 eV, though a faint peak can come or go. No larger cell was tried, and no second code has repeated a spectrum.", "lab_check": "Six measured peaks of crystalline β-Ga₂O₃, In₂O₃ and Mg(OH)₂ were compared with our nearest ones. On the scale that we had fixed beforehand, from the highest peaks of ZnO and MgO, r²SCAN's with a whole hole were 1.0 eV off on average, or 30% of the peaks' spacing, which misses our bar of 15%. That matched different peaks of MgO, so after seeing the spectra we set the scale here on ZnO alone. On it the miss is 0.5 eV (15%) with a whole hole in either functional, which is no fresh test. Half a hole does as well on the oxides, but gives no separate first peak in the hydroxide. The heights weren't checked, and we found no measured spectrum of a film like these or of a defect.", "series": "O K edges: oxygen vacancies in amorphous InGaZnO₄ of low density (5.24 g/cm³)", "cell": {"name": "cell 4, site 93", "atoms_with_no_defect": "In24 Ga24 Zn24 O96", "side_Å": 13.5, "film's_density_g/cm³": 5.24}, "charge": "+2", "metals_about_the_vacant_site_in_the_perfect_film": "Ga2Zn", "atoms_within_4_Å_of_the_defect_or_described_below,_by_their_numbers_in_this_cell,_xyz_in_Å": "the vacant site: 0.00 0.00 0.00; O 97: 1.98 0.48 -1.53; Zn 48: -2.30 0.97 -1.16; O 99: 1.45 2.27 0.72; O 115: -1.48 -1.71 1.92; Ga 38: 2.81 1.17 0.02; O 124: -2.99 -0.51 -0.31; O 137: -0.98 1.24 -2.62; O 116: 0.90 -2.89 0.52; Ga 26: -0.92 -2.86 0.64; Ga 28: 0.82 1.53 -2.57; Zn 53: 2.46 -1.87 0.55; Zn 68: -3.20 -0.66 1.58; O 114: 3.55 -0.29 0.79; O 73: -1.73 -3.07 -1.05; In 19: 0.32 2.78 2.49", "about_this_form": ["The film doesn't go back once this defect is undone, so its changes include a lasting rearrangement."], "O": "atom 124", "is": "the most changed O within 4 Å", "neighbours_(and_how_many_O_each_metal_has)": "Zn at 1.84 Å (3 O), Ga at 1.86 Å (4 O), Zn at 1.90 Å (4 O)", "from_the_defect_Å": 3.05, "in_the_perfect_film": "Ga at 1.87 Å (4 O), Zn at 1.90 Å (4 O), Zn at 1.91 Å (4 O)", "moved_from_there_Å": 0.28, "initial-state_shift_in_r²SCAN_eV": 0.49, "of_which_the_change_from_the_perfect_film_eV": 0.51, "absorption_in_the_perfect_film": {"cross-section_in_Mb_at_every_0.5_eV_from_528_eV": {"r²SCAN, whole hole": "0.00 0.00 0.00 0.00 0.00 0.01 0.03 0.09 0.20 0.36 0.60 0.83 0.95 1.02 1.00 0.89 0.85 0.93 0.92 0.77 0.67 0.67 0.62 0.54 0.47 0.43 0.44 0.48 0.45 0.42 0.44 0.44 0.43 0.42 0.39 0.34 0.33 0.34 0.36 0.38 0.36", "r²SCAN, half a hole": "0.00 0.00 0.00 0.00 0.00 0.02 0.07 0.13 0.21 0.31 0.47 0.62 0.75 0.90 0.96 0.93 1.00 1.14 1.12 0.94 0.91 0.94 0.86 0.74 0.61 0.57 0.62 0.60 0.54 0.53 0.53 0.54 0.53 0.51 0.45 0.40 0.40 0.42 0.44 0.42 0.39", "LAK, whole hole": "0.00 0.00 0.00 0.00 0.00 0.01 0.05 0.13 0.26 0.45 0.69 0.84 0.88 0.90 0.91 0.84 0.84 0.95 0.89 0.70 0.63 0.64 0.59 0.52 0.46 0.44 0.46 0.47 0.43 0.42 0.43 0.42 0.40 0.38 0.35 0.32 0.32 0.34 0.37 0.36 0.34"}, "peaks_in_eV_(and_Mb)": {"r²SCAN, whole hole": "534.7 (1.03), 536.7 (0.95), 541.5 (0.48)", "r²SCAN, half a hole": "536.7 (1.16), 538.4 (0.94), 541.1 (0.62), 546.9 (0.44)", "LAK, whole hole": "534.8 (0.91), 536.6 (0.95), 541.3 (0.48), 547.1 (0.37)"}, "edge_eV": {"r²SCAN, whole hole": 532.17, "r²SCAN, half a hole": 532.24, "LAK, whole hole": 531.98}, "mean_energy_eV": {"r²SCAN, whole hole": 538.65, "r²SCAN, half a hole": 539.05, "LAK, whole hole": 538.56}}, "absorption_with_the_defect": {"cross-section_in_Mb_at_every_0.5_eV_from_528_eV": {"r²SCAN, whole hole": "0.00 0.00 0.00 0.00 0.00 0.00 0.01 0.06 0.19 0.37 0.54 0.79 1.03 1.12 1.18 1.10 0.83 0.72 0.76 0.73 0.64 0.52 0.49 0.52 0.51 0.49 0.46 0.44 0.41 0.36 0.39 0.46 0.49 0.45 0.41 0.41 0.41 0.41 0.36 0.32 0.33", "r²SCAN, half a hole": "0.00 0.00 0.00 0.00 0.00 0.00 0.02 0.07 0.19 0.31 0.43 0.59 0.75 0.97 1.19 1.15 0.99 1.01 1.00 0.97 0.85 0.73 0.69 0.65 0.64 0.64 0.62 0.57 0.47 0.44 0.49 0.53 0.54 0.50 0.48 0.48 0.51 0.46 0.40 0.39 0.37", "LAK, whole hole": "0.00 0.00 0.00 0.00 0.00 0.01 0.05 0.13 0.27 0.45 0.66 0.89 0.99 1.03 1.07 0.96 0.74 0.70 0.73 0.69 0.60 0.50 0.50 0.51 0.49 0.46 0.44 0.43 0.40 0.36 0.40 0.46 0.46 0.41 0.37 0.37 0.38 0.38 0.33 0.31 0.32"}, "peaks_in_eV_(and_Mb)": {"r²SCAN, whole hole": "535.1 (1.18), 539.6 (0.52), 543.9 (0.49)", "r²SCAN, half a hole": "535.2 (1.21), 543.8 (0.54)", "LAK, whole hole": "535.0 (1.07), 537.0 (0.73), 543.7 (0.47)"}, "edge_eV": {"r²SCAN, whole hole": 532.18, "r²SCAN, half a hole": 532.23, "LAK, whole hole": 531.93}, "mean_energy_eV": {"r²SCAN, whole hole": 538.7, "r²SCAN, half a hole": 539.08, "LAK, whole hole": 538.52}}, "change_from_the_perfect_film_eV": {"edge": {"r²SCAN, whole hole": 0.01, "r²SCAN, half a hole": -0.02, "LAK, whole hole": -0.05}, "mean energy": {"r²SCAN, whole hole": 0.04, "r²SCAN, half a hole": 0.04, "LAK, whole hole": -0.04}}, "run_times": ["r²SCAN ground state, with core levels and field gradients, in VASP, 2 runs (167 to 168 atoms): 655 to 850 s each on 16 vCPUs (AMD EPYC, Intel Xeon).", "r²SCAN single point with a core hole, and its absorption at that density, in VASP, 2 runs (167 to 168 atoms): 1,705 to 4,289 s each on 16 vCPUs (AMD EPYC, Intel Xeon).", "r²SCAN single point with half a core hole, and its absorption at that density, in VASP, 2 runs (167 to 168 atoms): 2,480 to 2,945 s each on 16 vCPUs (AMD EPYC, Intel Xeon).", "LAK single point with a core hole, and its absorption at that density, in VASP, 2 runs (167 to 168 atoms): 2,470 to 3,293 s each on 16 vCPUs (AMD EPYC, Intel Xeon).", "LAK ground state, with core levels and field gradients, in VASP, 2 runs (167 to 168 atoms): 850 to 1,133 s each on 16 vCPUs (AMD EPYC, Intel Xeon)."]}